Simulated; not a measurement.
{"formula": "K2CuSb", "space_group": "Cmcm", "property": "dielectric response", "method": {"name": "r²SCAN perturbation theory for the field, and r²SCAN+rVV10 finite displacements for the vibrations, at 0 K", "program": "dft", "known_error": "In our tests against measurements, in r²SCAN, electronic permittivities over 5, in transition metals' compounds, were typically 16% too high (12 crystals)."}, "notes": ["In our tests on crystals that have gaps under 1.5 eV and no Pb or Bi, the electronic permittivity was up to 40% off.", "Our six compounds of Cu had electronic permittivities 15 to 38% too high.", "The indices and the reflectance, at normal incidence, hold well below the gap and above the vibrations, and the polarisability is by Clausius and Mossotti's relation. A single permittivity is a mean over directions, and the single index and the reflectance follow from the mean electronic permittivity. The principal indices are listed lowest first, and the birefringence is their spread.", "Tensors have x along a and y in the plane of a and b, and a Born tensor is that of the atom at its site's listed position, with a row for each direction of the field.", "The listed frequencies are harmonic, at Γ and transverse, with each degenerate set given once, and a negative one is imaginary. Stability away from Γ wasn't calculated.", "The values leave out spin–orbit coupling.", "The remaining notes are on the crystal's structure and ground state.", "The gap in r²SCAN+rVV10 is typically 20 to 30% too narrow, by our tests."], "caution": "Some of these results are doubtful; see the notes after them.", "values": {"static_permittivity": null, "electronic_permittivity": 6.25, "ionic_permittivity": null, "refractive_index": 2.5, "principal_refractive_indices": [2.207, 2.573, 2.697], "birefringence": 0.49, "reflectance_below_the_gap": 0.184, "electronic_polarisability_Å3_per_formula_unit": 19.2, "static_permittivity_tensor": null, "electronic_permittivity_tensor": [[4.87, 0, 0], [0, 6.62, 0], [0, 0, 7.27]], "born_charges_e": [{"site": "K", "mean": 1.06, "tensor": [[1.11, 0.09, 0], [0.23, 1.1, 0], [0, 0, 0.98]]}, {"site": "Cu", "mean": 0.0, "tensor": [[-0.7, 0, 0], [0, 0.36, -0.75], [0, -1.23, 0.35]]}, {"site": "Sb", "mean": -2.13, "tensor": [[-1.52, 0, 0], [0, -2.55, 0], [0, 0, -2.31]]}], "infrared_active_frequencies_cm-1": [-15, 77, 85, 89, 96, 104, 124, 127, 228, 248], "permittivity_that_each_adds": null, "other_optical_frequencies_cm-1": [60, 78, 79, 84, 98, 104, 111, 120, 131, 145, 155], "highest_polar_longitudinal_frequency_cm-1": 253}, "structure": {"cell": {"a": 10.451, "b": 7.86, "c": 6.164}, "sites": [["K", "8g", 0.168, 0.3445, 0.25], ["Cu", "4a", 0, 0, 0], ["Sb", "4c", 0, 0.7506, 0.25]], "relaxed_in": "r²SCAN+rVV10", "starting_structure": "a calculated one from the Materials Project"}, "ground_state": {"method": "r²SCAN+rVV10", "program": "dft", "energy_above_hull_meV_per_atom": 30, "magnetic_order": "none"}, "notes_on_the_results": {"notes": ["The least direct gap is only 1.45 eV in r²SCAN+rVV10, whose gaps are usually too narrow, so the electronic permittivity and the figures that grow with it may be too large. In our tests r²SCAN's ε∞ was 7% above measurement in GaAs, but 29% in Cu₂O, whose band edge has d states.", "The static permittivity is too unsure to count as a result. A polar vibration, at 15i cm⁻¹, is too near zero to tell whether the crystal would distort, since for such a vibration a real frequency under 20 cm⁻¹ can't be told from an imaginary one. From the electrons and the real vibrations alone, the static permittivity would be 7.88 along a, 11.6 along b and 10.3 along c, with a mean of 9.93. That leaves out a polar vibration that came out imaginary or at zero, so a real crystal's value may be far higher for a field along that vibration's dipole.", "The lowest optical vibration's kinetic energy is 83% Cu and 14% Sb, and the highest one's 74% Cu and 26% Sb.", "The structure's symmetry forbids piezoelectricity."]}, "run_times": {"this_property": ["r²SCAN+rVV10 finite-difference Γ-point phonons with their ground state, 2 runs (8 atoms): 41 s (105 k-points) and 2.0 min (360 k-points) on 16 vCPUs (AMD EPYC).", "r²SCAN DFPT permittivity and Born charges with their ground state (8 atoms, 105 k-points, further k-points of its own for the field's response): 24 s on 16 vCPUs (AMD EPYC).", "Together these used 50 vCPU-minutes."]}}